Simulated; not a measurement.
{"material": "amorphous Al₀.₆Si₀.₄O₁.₇ on monolayer MoTe₂", "family": "amorphous insulators on monolayer channels", "design": {"channel": "MoTe2", "host": "Al", "guest": "Si", "share": 0.4, "nitrogen": 0}, "what": "one periodic stack of amorphous Al₀.₆Si₀.₄O₁.₇ and monolayer MoTe₂, with two interfaces", "formula": "Al36Mo12H8O106Si24Te24", "method": "A stack is periodic, with one perfect trigonal prismatic sheet of 12 formula units between the two faces of a film of the insulator. The film was melted and quenched alone by the learned potential PET-MAD, with every mass set to 25 u, and four hydrogens on each face, which extra anions balance (two H₂O in an oxide). Restraints kept it within 21 Å, the anions apart, and each hydrogen on an anion near its face. That potential, with D3's dispersion, laid the sheet on the film and set the stack's height. Then r²SCAN+rVV10 relaxed its atoms for up to about eight steps at Γ, and r²SCAN at one other k-point lined up the sheet and the film's middle by the potentials at their atoms. The insulator's edges are medians over 6 cells of the glass alone, which PET-MAD quenched and r²SCAN relaxed. They are from PBE0 with 1/ε∞ of exact exchange, in one snapshot of PET-MAD's zero-point and 300 K vibrations. The sheet is cut from the 2H crystal, as r²SCAN+rVV10 relaxes that. Its edges are the free sheet's in HSE06, each moved as spin–orbit coupling moves r²SCAN's. The code is our DFT code, but for the crystal, the spin–orbit shifts and the glass's ε∞, which are VASP's.", "check_against_measurements": {"summary": "This method failed its check, against 20 barriers for holes by photoemission on MoS₂ and WS₂ of one or more layers. A change of insulator was 1.31 eV off (root mean square), where 0.5 was allowed and predicting no change gives 1.28. The values were 1.0 eV off, and the worst, one each of TiO₂ and ZnO, 2.5 eV. Three changes of channel on silica were 0.95 eV off, against 0.57. Six conduction edges by internal photoemission were from 0.4 eV too low to 1.4 eV too high. These figures are from before hydrogen was tethered to the anions in the melt. The channel's gap, which the barrier for electrons subtracts, is unchecked, as are the density, the permittivity and the bonds.", "properties": {}}, "caveats": ["The barriers rest on the dipoles of the film's faces, which the potential and the assumed amount of hydrogen set, and the standard errors leave that out. The potential feels no long-range field, and nothing keeps a film unpolarised. So a stack's barriers are for the film's middle, between faces whose own can differ by 2 eV. An insulator that is grown on a sheet may meet it quite differently, and its screening of the sheet's gap isn't included.", "A stack has a gap if r²SCAN gives it over 0.3 eV at its one k-point. The others are averaged in, and the mean is unsound if they are the majority.", "By our own rule, a cell is partly crystallised if its cations' strongest Bragg peak is over half a perfect crystal's. Glassy ones have 0.15 to 0.4 of it, and some lie between.", "The hybrid's gaps of these glasses can miss those of real films by about 2 eV either way. Silica's is 9.9 eV against a measured 8.9 (Afanas'ev and Stesmans, 2000).", "The quick quench leaves defects in some films, such as molecules of water, or silicon with under four anions."], "this_stack": {"electron_barrier_ev": 1.601, "hole_barrier_ev": 5.168, "r2scan_gap_at_one_k_point_ev": 1.503}, "mean_of_all_stacks": {"electron_barrier_ev": 1.752, "hole_barrier_ev": 5.015, "percent_with_a_gap": 100.0}, "partly_crystallised": false, "strongest_bragg_peak_of_the_cations": 0.156, "closest_pair_across_without_hydrogen": {"atoms": "Te–O", "angstrom": 3.02}, "hydrogens_on_no_anion": 0, "oxygens_with_two_or_more_hydrogens": 1, "silicons_with_under_four_anions": 0, "quench_ps": 14.1, "structure_from_learned_potential": {"lattice_angstrom": [[12.271, 0.0, 0.0], [-6.135, 10.627, 0.0], [0.0, 0.0, 27.075]], "sites_fractional": [["Mo", 0.153, 0.6648, 0.0457], ["Te", 0.8186, 0.3335, 0.9806], ["Te", 0.8205, 0.3317, 0.1125], ["Mo", 0.3204, 0.9974, 0.0446], ["Te", 0.9852, 0.6623, 0.979], ["Te", 0.9878, 0.668, 0.112], ["Mo", 0.155, 0.1658, 0.0442], ["Te", 0.8171, 0.8303, 0.9778], ["Te", 0.8202, 0.8322, 0.1112], ["Mo", 0.3202, 0.499, 0.0467], ["Te", 0.9867, 0.1663, 0.9785], ["Te", 0.9888, 0.165, 0.1095], ["Mo", 0.4867, 0.8318, 0.0458], ["Te", 0.1543, 0.4983, 0.9793], ["Te", 0.1528, 0.4987, 0.1126], ["Mo", 0.4868, 0.3319, 0.0465], ["Te", 0.1542, 0.9985, 0.9778], ["Te", 0.1507, 0.9948, 0.1086], ["Mo", 0.6528, 0.6655, 0.0459], ["Te", 0.3225, 0.3349, 0.9798], ["Te", 0.319, 0.3303, 0.1125], ["Mo", 0.8189, 0.9977, 0.0446], ["Te", 0.4859, 0.6644, 0.9796], ["Te", 0.4867, 0.666, 0.1127], ["Mo", 0.6526, 0.165, 0.0462], ["Te", 0.3201, 0.8302, 0.9788], ["Te", 0.3197, 0.8315, 0.1119], ["Mo", 0.8201, 0.4999, 0.0471], ["Te", 0.4874, 0.1663, 0.9792], ["Te", 0.4844, 0.163, 0.1124], ["Mo", 0.9841, 0.8301, 0.0436], ["Te", 0.6539, 0.4982, 0.9804], ["Te", 0.6523, 0.4994, 0.1129], ["Mo", 0.987, 0.3333, 0.0454], ["Te", 0.6524, 0.9996, 0.979], ["Te", 0.6535, 0.9978, 0.1119], ["Al", 0.216, 0.9432, 0.484], ["O", 0.705, 0.4766, 0.4515], ["O", 0.5911, 0.2081, 0.7272], ["O", 0.3812, 0.9733, 0.375], ["O", 0.3642, 0.2011, 0.3752], ["O", 0.6846, 0.6518, 0.4042], ["Al", 0.4647, 0.8814, 0.6585], ["O", 0.4305, 0.2521, 0.5487], ["O", 0.0122, 0.2136, 0.6335], ["Al", 0.3497, 0.6581, 0.454], ["Si", 0.3741, 0.4464, 0.6549], ["Al", 0.5718, 0.5955, 0.5646], ["O", 0.3988, 0.4552, 0.7127], ["O", 0.0612, 0.4212, 0.5735], ["Al", 0.8193, 0.5529, 0.7323], ["O", 0.315, 0.8183, 0.7873], ["O", 0.213, 0.5464, 0.3295], ["O", 0.4062, 0.294, 0.7722], ["Si", 0.6877, 0.5822, 0.8354], ["Al", 0.2199, 0.7651, 0.6352], ["Al", 0.0894, 0.396, 0.3173], ["Al", 0.6773, 0.854, 0.6093], ["O", 0.5141, 0.7453, 0.7613], ["O", 0.3203, 0.8318, 0.6914], ["Al", 0.6454, 0.3681, 0.8277], ["Si", 0.203, 0.9946, 0.5995], ["O", 0.1926, 0.3196, 0.5525], ["O", 0.8253, 0.0895, 0.4138], ["Si", 0.2789, 0.8824, 0.7433], ["O", 0.0405, 0.3511, 0.8252], ["Si", 0.8746, 0.318, 0.7292], ["O", 0.2757, 0.633, 0.2388], ["O", 0.7957, 0.2162, 0.6839], ["O", 0.1318, 0.8291, 0.7364], ["Al", 0.3941, 0.0925, 0.4184], ["Si", 0.6362, 0.8027, 0.7222], ["Al", 0.6494, 0.1667, 0.4493], ["Al", 0.7223, 0.4452, 0.6108], ["Si", 0.0942, 0.1584, 0.3209], ["O", 0.7032, 0.9147, 0.2547], ["O", 0.0103, 0.2937, 0.4771], ["O", 0.3015, 0.3189, 0.4443], ["O", 0.3522, 0.7418, 0.4038], ["Al", 0.1376, 0.354, 0.6106], ["O", 0.1274, 0.1581, 0.379], ["O", 0.999, 0.02, 0.7014], ["Si", 0.096, 0.9955, 0.2345], ["O", 0.6682, 0.8402, 0.4433], ["Si", 0.6229, 0.6925, 0.4481], ["O", 0.824, 0.9957, 0.6247], ["O", 0.4682, 0.6059, 0.4459], ["O", 0.2528, 0.5106, 0.4829], ["Si", 0.6816, 0.5192, 0.3943], ["O", 0.1469, 0.2942, 0.2987], ["O", 0.7703, 0.1727, 0.3081], ["O", 0.6008, 0.2796, 0.6224], ["O", 0.7087, 0.1297, 0.4998], ["O", 0.5875, 0.4494, 0.8619], ["Al", 0.1203, 0.3909, 0.5163], ["O", 0.8897, 0.7067, 0.7098], ["O", 0.3406, 0.2208, 0.8808], ["O", 0.009, 0.3253, 0.7311], ["O", 0.7644, 0.1855, 0.5921], ["Al", 0.6387, 0.1471, 0.7817], ["Al", 0.5906, 0.8753, 0.2992], ["Si", 0.3069, 0.6698, 0.2978], ["Al", 0.6198, 0.1519, 0.2959], ["O", 0.2301, 0.0955, 0.2102], ["O", 0.953, 0.6437, 0.7846], ["O", 0.8201, 0.6441, 0.8642], ["O", 0.7588, 0.915, 0.7438], ["O", 0.5827, 0.9983, 0.4242], ["Al", 0.9208, 0.2598, 0.4277], ["Si", 0.0203, 0.5319, 0.5864], ["O", 0.8245, 0.214, 0.8849], ["O", 0.1133, 0.0528, 0.609], ["O", 0.3514, 0.0864, 0.6197], ["Si", 0.6871, 0.9584, 0.4113], ["O", 0.7986, 0.4105, 0.8453], ["O", 0.0135, 0.5289, 0.8673], ["Si", 0.6653, 0.6257, 0.6594], ["O", 0.6969, 0.2386, 0.239], ["Si", 0.6566, 0.0935, 0.5549], ["O", 0.978, 0.2836, 0.3653], ["O", 0.9705, 0.1245, 0.7886], ["Al", 0.365, 0.4578, 0.4767], ["Si", 0.019, 0.6572, 0.4888], ["O", 0.1059, 0.6089, 0.6322], ["O", 0.8812, 0.1601, 0.2221], ["Al", 0.8587, 0.014, 0.2491], ["O", 0.4146, 0.7897, 0.4938], ["Si", 0.4968, 0.6542, 0.8124], ["Al", 0.8492, 0.122, 0.3476], ["O", 0.5579, 0.0364, 0.654], ["Si", 0.471, 0.1774, 0.5859], ["O", 0.4515, 0.7307, 0.8466], ["Al", 0.4657, 0.8075, 0.5544], ["O", 0.7241, 0.7326, 0.6165], ["O", 0.7951, 0.5114, 0.3689], ["O", 0.0738, 0.6164, 0.5363], ["Si", 0.4846, 0.2967, 0.338], ["O", 0.5808, 0.83, 0.6691], ["O", 0.9625, 0.8751, 0.7841], ["Al", 0.6371, 0.1894, 0.668], ["O", 0.7, 0.5069, 0.7828], ["O", 0.5292, 0.1029, 0.5565], ["Al", 0.8322, 0.4524, 0.4218], ["Al", 0.8471, 0.1513, 0.6343], ["O", 0.8562, 0.436, 0.7187], ["Al", 0.9002, 0.3413, 0.8446], ["O", 0.5543, 0.2102, 0.8147], ["Al", 0.3367, 0.3156, 0.5645], ["O", 0.6941, 0.9426, 0.3521], ["Si", 0.35, 0.3867, 0.7656], ["O", 0.3476, 0.0318, 0.7478], ["O", 0.2112, 0.9924, 0.5406], ["O", 0.2826, 0.7918, 0.3054], ["O", 0.4165, 0.2916, 0.2864], ["Al", 0.4112, 0.8849, 0.4331], ["O", 0.406, 0.5059, 0.8043], ["O", 0.5783, 0.9922, 0.7917], ["O", 0.4578, 0.7309, 0.3048], ["O", 0.9703, 0.9932, 0.2188], ["O", 0.1458, 0.0739, 0.2919], ["O", 0.7952, 0.2936, 0.4241], ["O", 0.8039, 0.2529, 0.7822], ["O", 0.3674, 0.9778, 0.4659], ["O", 0.2378, 0.0723, 0.4414], ["Al", 0.9965, 0.0544, 0.6425], ["O", 0.3344, 0.3151, 0.6286], ["O", 0.2004, 0.3133, 0.77], ["Al", 0.4519, 0.1845, 0.7606], ["O", 0.6478, 0.6783, 0.711], ["O", 0.0683, 0.8534, 0.2406], ["O", 0.3485, 0.0308, 0.2835], ["O", 0.5497, 0.4301, 0.3665], ["O", 0.3709, 0.8017, 0.6049], ["O", 0.574, 0.2377, 0.3302], ["O", 0.9907, 0.3982, 0.2711], ["O", 0.9744, 0.5432, 0.449], ["O", 0.5243, 0.9841, 0.299], ["Al", 0.8547, 0.2703, 0.256], ["Si", 0.989, 0.7791, 0.7542], ["Al", 0.9097, 0.5779, 0.8433], ["Al", 0.4612, 0.8432, 0.8028], ["Si", 0.3738, 0.9379, 0.3168], ["O", 0.7113, 0.5219, 0.6662], ["Al", 0.7427, 0.5704, 0.5068], ["Al", 0.3114, 0.143, 0.2662], ["O", 0.636, 0.6776, 0.8259], ["O", 0.5199, 0.5437, 0.632], ["O", 0.2663, 0.4781, 0.64], ["O", 0.5419, 0.2082, 0.4345], ["O", 0.6163, 0.9457, 0.5684], ["Al", 0.9241, 0.9834, 0.7568], ["O", 0.8993, 0.6654, 0.5081], ["O", 0.9378, 0.0726, 0.3111], ["O", 0.4337, 0.4677, 0.5341], ["O", 0.5449, 0.7256, 0.5701], ["Si", 0.054, 0.2727, 0.7802], ["O", 0.8707, 0.4712, 0.5953], ["O", 0.6615, 0.658, 0.5009], ["O", 0.1582, 0.8585, 0.6221], ["Si", 0.2499, 0.1939, 0.4124], ["O", 0.1216, 0.7898, 0.4665], ["O", 0.6692, 0.5111, 0.5643], ["H", 0.1361, 0.8398, 0.2504], ["H", 0.6669, 0.2629, 0.2106], ["H", 0.9467, 0.193, 0.1969], ["H", 0.189, 0.5706, 0.2327], ["H", 0.4115, 0.3018, 0.8717], ["H", 0.0997, 0.5625, 0.8573], ["H", 0.2908, 0.1899, 0.8512], ["H", 0.8476, 0.1516, 0.8772]]}, "structure_after_r2scan": {"lattice_angstrom": [[12.271, 0.0, 0.0], [-6.135, 10.627, 0.0], [0.0, 0.0, 27.075]], "sites_fractional": [["Mo", 0.1494, 0.6913, 0.0432], ["Te", 0.8137, 0.3582, 0.9773], ["Te", 0.8153, 0.3556, 0.1102], ["Mo", 0.3157, 0.0212, 0.042], ["Te", 0.9808, 0.687, 0.9765], ["Te", 0.982, 0.6921, 0.1094], ["Mo", 0.152, 0.1912, 0.0413], ["Te", 0.8106, 0.8542, 0.9747], ["Te", 0.8146, 0.8566, 0.1092], ["Mo", 0.3158, 0.5218, 0.0442], ["Te", 0.9825, 0.1906, 0.976], ["Te", 0.9843, 0.19, 0.1058], ["Mo", 0.4792, 0.8546, 0.0437], ["Te", 0.151, 0.524, 0.9774], ["Te", 0.1478, 0.5234, 0.1095], ["Mo", 0.4807, 0.3556, 0.0436], ["Te", 0.1478, 0.0212, 0.9751], ["Te", 0.1445, 0.0188, 0.1053], ["Mo", 0.6478, 0.6912, 0.0438], ["Te", 0.3183, 0.3597, 0.976], ["Te", 0.3142, 0.3539, 0.1103], ["Mo", 0.8136, 0.0209, 0.0419], ["Te", 0.4807, 0.6886, 0.9773], ["Te", 0.4809, 0.6895, 0.1108], ["Mo", 0.649, 0.1898, 0.0432], ["Te", 0.3153, 0.855, 0.9758], ["Te", 0.3142, 0.8569, 0.1102], ["Mo", 0.8154, 0.5231, 0.0444], ["Te", 0.4833, 0.1908, 0.9764], ["Te", 0.4808, 0.1878, 0.1094], ["Mo", 0.9766, 0.8535, 0.041], ["Te", 0.6488, 0.524, 0.9785], ["Te", 0.6474, 0.5233, 0.1101], ["Mo", 0.981, 0.3579, 0.0425], ["Te", 0.6452, 0.0211, 0.9766], ["Te", 0.6484, 0.0219, 0.1091], ["Al", 0.2215, 0.9401, 0.4847], ["O", 0.709, 0.4706, 0.4536], ["O", 0.5869, 0.2004, 0.7298], ["O", 0.3852, 0.9674, 0.3757], ["O", 0.3709, 0.1964, 0.3762], ["O", 0.6891, 0.6461, 0.4059], ["Al", 0.4659, 0.8772, 0.6599], ["O", 0.4337, 0.2487, 0.5508], ["O", 0.0132, 0.209, 0.634], ["Al", 0.3538, 0.6533, 0.4553], ["Si", 0.3728, 0.4434, 0.6556], ["Al", 0.5746, 0.5908, 0.5664], ["O", 0.3887, 0.4541, 0.7137], ["O", 0.0631, 0.417, 0.5729], ["Al", 0.8181, 0.5469, 0.7341], ["O", 0.3113, 0.8138, 0.7881], ["O", 0.2154, 0.5415, 0.3296], ["O", 0.4097, 0.2959, 0.7698], ["Si", 0.6849, 0.58, 0.8351], ["Al", 0.2213, 0.7591, 0.6366], ["Al", 0.093, 0.3906, 0.3163], ["Al", 0.6785, 0.8483, 0.6107], ["O", 0.5114, 0.7416, 0.7617], ["O", 0.321, 0.8294, 0.6923], ["Al", 0.6392, 0.3644, 0.8288], ["Si", 0.2053, 0.9896, 0.6], ["O", 0.1942, 0.3136, 0.5527], ["O", 0.8296, 0.0842, 0.4132], ["Si", 0.2765, 0.8781, 0.744], ["O", 0.0339, 0.342, 0.8278], ["Si", 0.873, 0.3122, 0.7304], ["O", 0.284, 0.6306, 0.239], ["O", 0.7951, 0.2113, 0.6844], ["O", 0.1291, 0.8221, 0.7356], ["Al", 0.3991, 0.0876, 0.419], ["Si", 0.6343, 0.7963, 0.7235], ["Al", 0.6545, 0.1604, 0.449], ["Al", 0.7244, 0.44, 0.6126], ["Si", 0.1006, 0.1536, 0.3196], ["O", 0.7109, 0.9085, 0.2556], ["O", 0.0165, 0.2883, 0.4759], ["O", 0.3057, 0.3135, 0.4446], ["O", 0.3567, 0.7359, 0.4049], ["Al", 0.1383, 0.3485, 0.6104], ["O", 0.1335, 0.1516, 0.3781], ["O", 0.9998, 0.0189, 0.7026], ["Si", 0.1064, 0.9943, 0.2318], ["O", 0.6733, 0.8354, 0.4441], ["Si", 0.6273, 0.6876, 0.4494], ["O", 0.8256, 0.9902, 0.6255], ["O", 0.4726, 0.6012, 0.4473], ["O", 0.2565, 0.505, 0.4834], ["Si", 0.6867, 0.5137, 0.3961], ["O", 0.1538, 0.2911, 0.2991], ["O", 0.7747, 0.1657, 0.3074], ["O", 0.6028, 0.2737, 0.6243], ["O", 0.7087, 0.1202, 0.5], ["O", 0.5833, 0.4482, 0.8615], ["Al", 0.1229, 0.3855, 0.5162], ["O", 0.8873, 0.7001, 0.7101], ["O", 0.3226, 0.203, 0.8734], ["O", 0.008, 0.3201, 0.733], ["O", 0.7698, 0.1806, 0.5913], ["Al", 0.6365, 0.1434, 0.7855], ["Al", 0.5961, 0.8685, 0.2987], ["Si", 0.3115, 0.6647, 0.298], ["Al", 0.6247, 0.1464, 0.2955], ["O", 0.2429, 0.0926, 0.2092], ["O", 0.9509, 0.6384, 0.7849], ["O", 0.8179, 0.6425, 0.8631], ["O", 0.7582, 0.9084, 0.7442], ["O", 0.5868, 0.992, 0.4236], ["Al", 0.9264, 0.2543, 0.4265], ["Si", 0.0226, 0.5272, 0.5875], ["O", 0.8036, 0.2066, 0.8831], ["O", 0.1141, 0.046, 0.6101], ["O", 0.3533, 0.0811, 0.6209], ["Si", 0.6919, 0.9525, 0.411], ["O", 0.7941, 0.4074, 0.8433], ["O", 0.0056, 0.5197, 0.8682], ["Si", 0.6652, 0.6193, 0.6613], ["O", 0.6993, 0.2334, 0.2391], ["Si", 0.659, 0.0878, 0.5555], ["O", 0.9822, 0.2774, 0.3647], ["O", 0.9677, 0.1177, 0.7902], ["Al", 0.3687, 0.4521, 0.4775], ["Si", 0.0222, 0.6546, 0.4907], ["O", 0.1071, 0.6023, 0.6339], ["O", 0.8833, 0.1529, 0.221], ["Al", 0.8654, 0.0088, 0.2471], ["O", 0.4164, 0.7834, 0.4953], ["Si", 0.4936, 0.6506, 0.8132], ["Al", 0.8542, 0.1155, 0.3464], ["O", 0.5593, 0.0321, 0.6544], ["Si", 0.474, 0.1728, 0.5875], ["O", 0.4472, 0.726, 0.8472], ["Al", 0.4669, 0.8011, 0.5559], ["O", 0.7235, 0.7252, 0.6179], ["O", 0.802, 0.5088, 0.3711], ["O", 0.0776, 0.6167, 0.5387], ["Si", 0.492, 0.2912, 0.3388], ["O", 0.5814, 0.825, 0.6699], ["O", 0.9613, 0.8695, 0.7842], ["Al", 0.6346, 0.1832, 0.6714], ["O", 0.6963, 0.5037, 0.7825], ["O", 0.5327, 0.1, 0.5574], ["Al", 0.8382, 0.4481, 0.4233], ["Al", 0.8475, 0.1458, 0.6353], ["O", 0.8554, 0.4305, 0.7188], ["Al", 0.8957, 0.3382, 0.8466], ["O", 0.5497, 0.2055, 0.8169], ["Al", 0.339, 0.3115, 0.566], ["O", 0.6991, 0.935, 0.3522], ["Si", 0.3471, 0.3834, 0.7666], ["O", 0.3427, 0.0271, 0.7487], ["O", 0.2163, 0.9911, 0.5411], ["O", 0.2884, 0.7875, 0.3062], ["O", 0.4245, 0.2876, 0.2876], ["Al", 0.4149, 0.8803, 0.4322], ["O", 0.4027, 0.5024, 0.8052], ["O", 0.5747, 0.9874, 0.793], ["O", 0.4623, 0.7252, 0.3057], ["O", 0.9807, 0.9933, 0.2179], ["O", 0.1546, 0.0722, 0.2903], ["O", 0.8011, 0.2892, 0.4253], ["O", 0.801, 0.2467, 0.7824], ["O", 0.3714, 0.9717, 0.4663], ["O", 0.2423, 0.0673, 0.4418], ["Al", 0.998, 0.0502, 0.6434], ["O", 0.3328, 0.3106, 0.6302], ["O", 0.1978, 0.3063, 0.7739], ["Al", 0.447, 0.1789, 0.7633], ["O", 0.6442, 0.6709, 0.7124], ["O", 0.0766, 0.8516, 0.2384], ["O", 0.3584, 0.0295, 0.2845], ["O", 0.556, 0.4242, 0.3679], ["O", 0.372, 0.7957, 0.6065], ["O", 0.581, 0.2315, 0.3319], ["O", 0.9921, 0.3905, 0.2713], ["O", 0.9788, 0.5386, 0.4519], ["O", 0.5304, 0.9782, 0.3001], ["Al", 0.8573, 0.2632, 0.2544], ["Si", 0.987, 0.773, 0.7543], ["Al", 0.9061, 0.5738, 0.8443], ["Al", 0.4572, 0.839, 0.8044], ["Si", 0.3803, 0.9335, 0.317], ["O", 0.7095, 0.5146, 0.6676], ["Al", 0.7454, 0.5652, 0.5087], ["Al", 0.3209, 0.1405, 0.2653], ["O", 0.6337, 0.6759, 0.8252], ["O", 0.5198, 0.5377, 0.6335], ["O", 0.2676, 0.4763, 0.6376], ["O", 0.5464, 0.202, 0.4359], ["O", 0.6168, 0.9401, 0.5699], ["Al", 0.9234, 0.9785, 0.7577], ["O", 0.9017, 0.6624, 0.5089], ["O", 0.9444, 0.0682, 0.3102], ["O", 0.4364, 0.463, 0.5354], ["O", 0.5469, 0.7201, 0.5712], ["Si", 0.0506, 0.2663, 0.7828], ["O", 0.8723, 0.4651, 0.5958], ["O", 0.6649, 0.6529, 0.5025], ["O", 0.1604, 0.8523, 0.6215], ["Si", 0.255, 0.1888, 0.4123], ["O", 0.1248, 0.7865, 0.4679], ["O", 0.6714, 0.5059, 0.5659], ["H", 0.1445, 0.8349, 0.2436], ["H", 0.6703, 0.2571, 0.2101], ["H", 0.936, 0.1804, 0.191], ["H", 0.1985, 0.5709, 0.2302], ["H", 0.3861, 0.2909, 0.8698], ["H", 0.0948, 0.5545, 0.864], ["H", 0.2478, 0.1956, 0.8583], ["H", 0.8242, 0.1411, 0.8785]]}, "definitions": "The barrier for holes is the channel's valence edge less the insulator's, and that for electrons is the insulator's conduction edge less the channel's. By our own rule, the glass's valence edge passes over one filled level for every 20 anions, which in oxides usually puts it 0.2 to 0.7 eV under the highest, and with nitrogen can put it further. Its conduction edge passes over up to as many empty levels that are spread over fewer than ten atoms.", "run_times": ["r²SCAN and HSE06 on the channel in our DFT code, 2 runs (3 to 12 atoms): 17 to 235 s each on 16 vCPUs (AMD EPYC, Intel Xeon).", "melt, quench and vibrations of the glass with PET-MAD, 6 runs (116 atoms): 2,317 to 2,415 s each on 4 vCPUs (AMD EPYC).", "r²SCAN relaxation of the glass in our DFT code, 6 runs (116 atoms): 118 to 211 s each on 16 vCPUs (AMD EPYC, Intel Xeon).", "levels of the glass in our DFT code, once with HSE06 and twice with dielectric-dependent PBE0, 6 runs (116 atoms): 167 to 314 s each on 16 vCPUs (AMD EPYC, Intel Xeon).", "melt and quench of the film with PET-MAD, 16 runs (174 atoms): 2,805 to 3,688 s each on 4 vCPUs (AMD EPYC).", "relaxation of the sheet on the film with PET-MAD and D3, 16 runs (210 atoms): 420 to 1,103 s each on 4 vCPUs (AMD EPYC, Intel Xeon).", "r²SCAN+rVV10 relaxation of the stack in our DFT code, 16 runs (210 atoms): 87 to 347 s each on 16 vCPUs (AMD EPYC, Intel Xeon)."]}